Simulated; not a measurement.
{"formula": "Li2BaMg(PO4)2", "space_group": "P-3", "property": "electronic permittivity and Born charges", "method": {"name": "HSE06 perturbation theory, with the ions held, on the structure from r²SCAN", "program": "dft", "known_error": "In our tests of HSE06 on 19 crystals without moments, the electronic permittivity was typically 2% from the measured one, and at worst 35% too low."}, "notes": ["The indices and the reflectance, at normal incidence, hold well below the gap and above the vibrations, and the polarisability is by Clausius and Mossotti's relation. A single permittivity is a mean over directions, and the single index and the reflectance follow from the mean electronic permittivity. The principal indices are listed lowest first, and the birefringence is their spread.", "Tensors have x along a and y in the plane of a and b, and a Born tensor is that of the atom at its site's listed position, with a row for each direction of the field. An element's sites are numbered in the structure's order.", "The structure's stability wasn't tested in HSE06.", "The remaining notes are on the crystal's structure and ground state.", "The gap in r²SCAN is typically 20 to 30% too narrow, by our tests."], "structure": {"cell": {"a": 5.04, "c": 7.069}, "sites": [["Li", "2d", "1/3", "2/3", 0.2608], ["Ba", "1a", 0, 0, 0], ["Mg", "1b", 0, 0, 0.5], ["P", "2d", "1/3", "2/3", 0.7495], ["O", "2d", "1/3", "2/3", 0.9671], ["O", "6g", 0.0615, 0.3599, 0.6795]], "relaxed_in": "r²SCAN", "starting_structure": "a calculated one from the Materials Project"}, "values": {"electronic_permittivity": 2.75, "refractive_index": 1.66, "principal_refractive_indices": [1.644, 1.663, 1.663], "birefringence": 0.019, "reflectance_below_the_gap": 0.061, "electronic_polarisability_Å3_per_formula_unit": 13.7, "electronic_permittivity_tensor": [[2.77, 0, 0], [0, 2.77, 0], [0, 0, 2.7]], "born_charges_e": [{"site": "Li", "mean": 1.1, "tensor": [[1.1, -0.06, 0], [0.06, 1.1, 0], [0, 0, 1.1]]}, {"site": "Ba", "mean": 2.66, "tensor": [[2.78, 0.07, 0], [-0.07, 2.78, 0], [0, 0, 2.41]]}, {"site": "Mg", "mean": 2.35, "tensor": [[2.23, 0.22, 0], [-0.22, 2.23, 0], [0, 0, 2.59]]}, {"site": "P", "mean": 3.25, "tensor": [[3.34, -0.17, 0], [0.17, 3.34, 0], [0, 0, 3.06]]}, {"site": "O1", "mean": -1.7, "tensor": [[-1.5, 0.01, 0], [-0.01, -1.5, 0], [0, 0, -2.1]]}, {"site": "O2", "mean": -1.72, "tensor": [[-1.41, -0.26, -0.1], [-0.31, -2.23, -0.27], [-0.12, -0.27, -1.52]]}]}, "ground_state": {"method": "r²SCAN", "program": "dft", "energy_above_hull_meV_per_atom": 0, "magnetic_order": "none"}, "run_times": {"this_property": ["HSE06 single point (14 atoms, 18 k-points): 6 s on 16 vCPUs (Intel Xeon).", "HSE06 DFPT permittivity and Born charges with their ground state (14 atoms, 18 k-points, further k-points of its own for the field's response): 25 s on 16 vCPUs (Intel Xeon).", "Together these used 8.3 vCPU-minutes."]}}